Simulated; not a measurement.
{"formula": "CuMg2InSe4", "space_group": "Cm", "property": "dielectric response", "method": {"name": "r²SCAN perturbation theory for the field, and r²SCAN+rVV10 finite displacements for the vibrations, at 0 K", "program": "dft", "known_error": "In our tests against measurements, in r²SCAN, electronic permittivities were typically 5% off (81 crystals)."}, "notes": ["The remaining notes are on the crystal's structure and ground state.", "r²SCAN+rVV10 puts Cu's and Ag's filled d levels too high, so such a compound's gap is typically 0.6 to 1.1 eV too narrow, and can close."], "caution": "Some of these results are doubtful; see the notes after them.", "values": {"static_permittivity": null, "electronic_permittivity": null, "ionic_permittivity": null, "refractive_index": null, "principal_refractive_indices": null, "birefringence": null, "reflectance_below_the_gap": null, "electronic_polarisability_Å3_per_formula_unit": null, "static_permittivity_tensor": null, "electronic_permittivity_tensor": null, "born_charges_e": null, "infrared_active_frequencies_cm-1": null, "permittivity_that_each_adds": null, "other_optical_frequencies_cm-1": null, "highest_polar_longitudinal_frequency_cm-1": null}, "structure": {"cell": {"a": 15.263, "b": 4.158, "c": 7.186, "beta": 118.16}, "sites": [["Cu", "2a", 0, 0, 0], ["Mg", "2a", 0.247, 0, 0.587], ["Mg", "2a", 0.743, 0, 0.0988], ["In", "2a", 0.4896, 0, 0.5177], ["Se", "2a", 0.1809, 0, 0.194], ["Se", "2a", 0.4372, 0, 0.809], ["Se", "2a", 0.6842, 0, 0.6994], ["Se", "2a", 0.9367, 0, 0.2609]], "relaxed_in": "r²SCAN+rVV10", "starting_structure": "a calculated one, made by putting other elements into a structure from the Materials Project or the Crystallography Open Database and relaxing it with the learned potential PET-OMat"}, "ground_state": {"method": "r²SCAN+rVV10", "program": "dft", "energy_above_hull_meV_per_atom": 45, "magnetic_order": "none"}, "notes_on_the_results": {"notes": ["The numbers that follow are only as calculated, and are too unsure to count as results. In r²SCAN+rVV10 the least direct gap is only 0.25 eV, under our limit of 0.3 eV, below which the response to a field may not be converged.", "Electronic permittivity ε∞, with the ions held: 7.83 along b, and from 6.29 to 8.27 in the plane of a and c, with a mean of 7.46. Well below the gap and above the vibrations, the mean gives a refractive index of 2.732, and the birefringence is 0.367. The least direct gap is only 0.25 eV in r²SCAN, whose gaps are usually too narrow, so the electronic permittivity and the figures that follow from it may be too large. In our tests r²SCAN's ε∞ was 7% above measurement in GaAs, but 29% in Cu₂O, whose band edge has d states.", "Born charges in e, as means over directions, with their range over an element's sites: Cu +1.06, Mg +1.87 to +1.92, In +2.77, Se −1.98 to −1.83.", "Static permittivity, with the ions free and the cell held: 10.6 along b, and from 9.81 to 10.6 in the plane of a and c, with a mean of 10.3. Of the 2.88 that the ions add to the mean permittivity, 0.39 comes from the vibration at 281 cm⁻¹ (kinetic energy 83% Mg and 16% Se), 0.36 from that at 175 cm⁻¹ (53% Se and 39% Cu) and 0.30 from that at 198 cm⁻¹ (65% Se and 34% In). The lowest vibration that adds 0.1 or more is at 53 cm⁻¹ (44% Se, 29% In and 22% Cu), and adds 0.18. The polar vibrations' mean frequency, weighted by what each adds and taken over inverse squares, is 136 cm⁻¹. That leaves out those under 52 cm⁻¹, which together add only 0.05.", "Optical vibrations at Γ, without the longitudinal shift, run from 44 to 322 cm⁻¹, and number 21. The lowest optical vibration's kinetic energy is 55% Se and 36% Cu, and the highest one's 92% Mg. With the field that a long polar wave brings, the highest frequency in any direction is 329 cm⁻¹, and that vibration's kinetic energy is 86% Mg and 13% Se."]}, "run_times": {"this_property": ["r²SCAN+rVV10 finite-difference Γ-point phonons with their ground state (8 atoms, 192 k-points): 3.5 min on 16 vCPUs (AMD EPYC).", "r²SCAN DFPT permittivity and Born charges with their ground state (8 atoms, 192 k-points, 1,125-point k-mesh for the density and further k-points of its own for the field's response): 1.9 min on 16 vCPUs (AMD EPYC).", "Together these used 87 vCPU-minutes."]}}